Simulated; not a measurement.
{"formula": "BaRuO3", "space_group": "Pm-3m", "property": "lattice thermal conductivity", "of": {"temperature_K": 300}, "method": {"name": "the phonons' Boltzmann equation with three-phonon, four-phonon and isotope scattering but none by electrons or spins, and wave-like tunnelling between branches, on forces from r²SCAN", "program": "The DFT code, phono3py 4.13 and FourPhonon 1.3, with our own scripts for the force constants", "known_error": "In our test on six metals, against the lattice's part in published calculations that have the electrons' scattering, three came within 15% and three were about 2 to 4 times too high, and four carbides and nitrides that we checked for their high values were 4 to 9 times too high."}, "notes": ["The crystal is taken as perfectly ordered, and any mixing of its elements on one kind of site, as in a solid solution, would usually lower the conductivity, and greatly if their masses differ widely.", "The conductivity is a mean over directions, for the perfect lattice as it is at 0 K, whether or not that survives to this temperature.", "The force constants were fitted to the forces in 24 randomly displaced supercells, without the long-range forces of Born charges, which need a gap.", "In r²SCAN the crystal has no gap, or one of under 0.1 eV. Heat that electrons carry, which is most of a good metal's, is left out, and so is their scattering of phonons. In our test, InAs, InSb and black phosphorus, whose calculated gaps are under 0.1 eV, came within 13% of their measured conductivities. Cu, TiC and θ-TaN came within 15% of the lattice's part in published calculations that have that scattering, but W was 4 times as high. Al was about 2 to 3.5 times as high as published even without it. TiN, HfN, TaC and NbC, which were checked for their high values, were 4 to 9 times as high as published lattice parts.", "The strongest bonds set the cubic forces' share, which says little of a loosely held atom.", "The carriers' medians are weighted by the heat that each mode carries, and that of the free path needn't be the product of the other two. These medians follow whichever modes still carry the heat, so more scattering can raise them.", "Branches are counted from the lowest at each wavevector.", "The phonons' mesh has 2,197 wavevectors, and a listed mode's share of the heat is that of all its equivalent wavevectors together. The modes nearest Γ also stand for the longer waves that the mesh misses, so their shares, and those of the lowest frequencies, depend on the mesh.", "Tunnelling between branches is in the conductivity, and is left out of the shares of the heat and of the medians.", "The heat capacity and the diffusivity too are the vibrations' alone.", "The supercells' electrons are smeared by 0.2 eV, which weakens any anomaly that comes from the Fermi surface.", "Wavevectors q are in the reciprocal axes of the conventional cell.", "The remaining notes are on the crystal's structure and ground state.", "Without a U, r²SCAN can turn an insulating oxide or halide with moments into a metal.", "r²SCAN can give a metal moments that are too large, or that the real one lacks, and can choose the wrong order."], "caution": "The crystal's structure or ground state is in some doubt; see the notes after the results.", "values": {"conductivity_W_per_m_K": 7.5, "isotopically_pure_conductivity_W_per_m_K": 7.6, "conductivity_in_100_nm_grains_W_per_m_K": 5.5, "frequency_below_which_heat_is_carried_in_100_nm_grains_cm-1": {"50%": 151, "90%": 298}, "percent_of_heat_by_the_lowest_three_branches_in_100_nm_grains": 48, "lattice_thermal_diffusivity_mm2_per_s": 2.8, "isochoric_heat_capacity_MJ_per_m3_K": 2.7, "heat_carriers": {"median_free_path_nm": 14, "median_speed_km_per_s": 3.2, "median_lifetime_ps": 5.8, "percent_of_heat_capacity_that_carries_half_the_heat": 2.2}, "frequency_below_which_heat_is_carried_cm-1": {"50%": 91, "90%": 251}, "percent_of_heat_by_frequency_cm-1": {"0 to 50": 21, "50 to 100": 33, "100 to 150": 8, "150 to 200": 21, "200 to 250": 7, "250 to 300": 3, "300 to 350": 2, "350 to 400": 1, "over 400": 5}, "percent_of_heat_by_branch": {"1": 18, "2": 17, "3": 26, "4": 7, "5": 11, "6": 8, "7 to 15": 14}, "modes_that_carry_the_most_heat": [{"branch": 3, "at": "q = (1/13, 1/13, 0)", "equivalent_wavevectors": 12, "frequency_cm-1": 56, "speed_km_per_s": 5.9, "lifetime_ps": 30, "percent_of_heat": 7.9}, {"branch": 3, "at": "q = (1/13, 0, 0)", "equivalent_wavevectors": 6, "frequency_cm-1": 41, "speed_km_per_s": 6.1, "lifetime_ps": 26, "percent_of_heat": 4.3}, {"branch": 2, "at": "q = (1/13, 0, 0)", "equivalent_wavevectors": 6, "frequency_cm-1": 23, "speed_km_per_s": 3.5, "lifetime_ps": 58, "percent_of_heat": 3.2}, {"branch": 1, "at": "q = (1/13, 0, 0)", "equivalent_wavevectors": 6, "frequency_cm-1": 23, "speed_km_per_s": 3.5, "lifetime_ps": 58, "percent_of_heat": 3.2}, {"branch": 1, "at": "q = (1/13, 1/13, 0)", "equivalent_wavevectors": 12, "frequency_cm-1": 32, "speed_km_per_s": 3.5, "lifetime_ps": 34, "percent_of_heat": 3.1}, {"branch": 3, "at": "q = (2/13, 1/13, 0)", "equivalent_wavevectors": 24, "frequency_cm-1": 84, "speed_km_per_s": 4.8, "lifetime_ps": 12, "percent_of_heat": 3.1}, {"branch": 3, "at": "q = (1/13, 1/13, 1/13)", "equivalent_wavevectors": 8, "frequency_cm-1": 68, "speed_km_per_s": 5.6, "lifetime_ps": 19, "percent_of_heat": 2.7}, {"branch": 3, "at": "q = (2/13, 1/13, 1/13)", "equivalent_wavevectors": 24, "frequency_cm-1": 91, "speed_km_per_s": 4.4, "lifetime_ps": 10, "percent_of_heat": 2.3}], "heat_capacity_weighted_anharmonic_linewidth_percent_of_frequency": 2.8, "cubic_forces_at_classical_thermal_displacements_percent_of_harmonic": 19, "four_phonon_percent_of_heat_carrying_phonons_scattering": 9, "tunnelling_percent_of_conductivity": 4}, "structure": {"cell": {"a": 4.02}, "sites": [["Ba", "1a", 0, 0, 0], ["Ru", "1b", 0.5, 0.5, 0.5], ["O", "3c", 0, 0.5, 0.5]], "relaxed_in": "r²SCAN", "starting_structure": "a calculated one from the Open Quantum Materials Database"}, "ground_state": {"method": "r²SCAN", "program": "dft", "energy_above_hull_meV_per_atom": 32, "magnetic_order": "ferromagnetic"}, "notes_on_the_results": {"notes": ["The forces are those of the ferromagnetic state that was calculated, at 0 K. Its spins then have less symmetry than the crystal, so the fit averages the force constants over their domains, and misses the harmonic forces by 2.6%. Heat that the spins carry is left out, and so is their scattering of phonons. That scattering would lower the lattice's part, above all where the spins are disordered.", "The conductivity would be 11% higher without four-phonon scattering, and 1% lower in the relaxation-time approximation.", "Our own correction for the longest sound waves, which phono3py's mesh samples poorly, gives 10% of the conductivity.", "The grains' walls are taken to scatter every phonon. The conductivity in grains includes 0.29 W/(m K) of tunnelling, which was calculated again with the walls' scattering added to the modes' widths.", "Tunnelling isn't calculated again for the mean values without four-phonon scattering and with one isotope of each element, but is held at 0.29 W/(m K).", "By the fitted force constants, the lowest optical mode at Γ is 146 cm⁻¹, with 51% of its kinetic energy on Ba and 40% on Ru; and the lowest mode of the waves that double the cell, at X, is 100 cm⁻¹, moving the atoms mostly across the wavevector, with 99% of its kinetic energy on Ba. A mode can be low because its atoms are heavy, so these shares needn't show which atom is held most loosely.", "A separate calculation of its harmonic spectrum, by frozen waves, found no imaginary mode at its own wavevectors.", "The remaining notes are on the crystal's structure and ground state.", "The crystal's relaxation began in space group Pnma with 20 atoms in the primitive cell, and ended within 0.03 Å of the higher symmetry of space group Pm-3m.", "The crystal lies 32 meV per atom above another structure of this formula, one from the Materials Project in space group P6_3/mmc.", "The ground state leaves out spin–orbit coupling, which is strong on Ru, and can change or remove the moments, and with them the order and any gap."]}, "run_times": {"this_property": ["Drawing of randomly displaced supercells: 1 s on 4 vCPUs (Intel Xeon).", "r²SCAN single point, 28 runs (spin-polarised): from 69 s (60 atoms, 30 k-points) to 5.3 min (100 atoms, 18 k-points) on 16 vCPUs, summing to 64 min.", "phono3py and FourPhonon, phonon Boltzmann transport with three-phonon scattering and randomly sampled four-phonon processes, after a fit of force constants to given forces (5 atoms, 2,197 three-phonon q-points): 57 s on 16 vCPUs (AMD EPYC).", "Together these used 17 vCPU-hours."]}}